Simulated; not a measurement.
{"formula": "Nb5Ru6Au", "space_group": "Immm", "property": "relaxed structure and formation energy", "method": {"name": "r²SCAN", "program": "dft", "known_error": "On alloys and other crystals with few anions or none in our tests, it missed measured formation enthalpies by 0.05 eV per atom and volumes by 1.5% on average. Its competing phases and elements may have used any of our builds. Put on one zero, their energies agreed within 0.13 meV per atom in nine of ten, but about one magnetic run in fifty ended in another state."}, "notes": ["A learned potential took the relaxation's first steps, and DFT finished it. No distortion of lower symmetry was looked for, except any that an order of spins or orbitals brings, so the crystal may be unstable against one.", "The values with spin–orbit coupling rest on a further run, with no atom moved. All the others leave it out.", "The hull is built from a list of measured and predicted phases of these elements, in the same method. Most of those were relaxed by a learned potential and then loosely by DFT, which in a few left the potential's cell as it was.", "In our tests the cohesive energies of 22 transition metals missed by 0.4 eV per atom on average, and a compound carries its elements' errors in proportion.", "The states at the Fermi level are averaged over about 0.1 eV.", "A label such as Nb1 counts that element's sites, in the structure's order.", "The formation energy is relative to bcc Nb, hcp Ru and fcc Au.", "Our list of phases has no other structure of this formula, so none was compared."], "structure": {"cell": {"a": 4.359, "b": 6.723, "c": 12.879}, "sites": [["Nb", "2a", 0, 0, 0], ["Nb", "4i", 0, 0, 0.3511], ["Nb", "4j", 0.5, 0, 0.1769], ["Ru", "4h", 0, 0.2778, 0.5], ["Ru", "8l", 0, 0.2294, 0.1711], ["Au", "2d", 0.5, 0, 0.5]], "relaxed_in": "r²SCAN", "before_relaxation": {"source": "a calculated one from the Alexandria database", "space_group": "Immm", "cell": {"a": 4.389, "b": 6.78, "c": 12.961}, "sites": [["Nb", "2a", 0, 0, 0], ["Nb", "4i", 0, 0, 0.35], ["Nb", "4j", 0.5, 0, 0.1763], ["Ru", "4h", 0, 0.2765, 0.5], ["Ru", "8l", 0, 0.2311, 0.1709], ["Au", "2d", 0.5, 0, 0.5]]}}, "values": {"formation_energy_eV_per_atom": -0.236, "energy_above_hull_meV_per_atom": 47, "cohesive_energy_eV_per_atom": 6.35, "band_gap_eV": 0.0, "states_at_fermi_level_per_eV_per_atom": 0.84, "unenhanced_sommerfeld_coefficient_mJ_per_K2_per_mol_of_atoms": 1.98, "density_g_per_cm3": 11.16, "volume_Å3_per_atom": 15.73, "magnetic_order": "none", "formation_energy_with_spin_orbit_eV_per_atom": -0.242, "band_gap_with_spin_orbit_eV": 0.0, "states_at_fermi_level_with_spin_orbit_per_eV_per_atom": 0.84, "dimensions_of_bonding": 3, "is_polar": false, "nearest_neighbours_Å": {"Nb–Ru": 2.64, "Ru–Au": 2.86}, "neighbours": {"Nb1": "8 Ru (4 at 2.64 and 4 at 2.69 Å) and 4 Nb at 3.15 Å", "Nb2": "8 Ru (2 at 2.68, 2 at 2.78 and 4 at 2.85 Å), 2 Au at 2.90 Å and 4 Nb (2 at 3.13 and 2 at 3.38 Å)", "Nb3": "8 Ru (6 at 2.67 and 2 at 2.72 Å) and 6 Nb (2 at 3.13, 2 at 3.15 and 2 at 3.38 Å)", "Ru1": "6 Nb (2 at 2.64, 2 at 2.68 and 2 at 2.72 Å), 2 Au at 2.87 Å and 5 Ru (1 at 2.99 and 4 at 3.10 Å)", "Ru2": "7 Nb at 2.67 to 2.85 Å, 1 Au at 2.86 Å and 5 Ru (2 at 2.99, 1 at 3.08 and 2 at 3.10 Å)", "Au": "8 Ru (4 at 2.86 and 4 at 2.87 Å) and 4 Nb at 2.90 Å [cuboctahedron]"}, "lowest_mixture_of_other_formulas": [{"formula": "Nb3Ru5", "space_group": "Pbam", "share_of_atoms": 0.5, "formation_energy_eV_per_atom": -0.292, "structure_is_from": "our own calculations"}, {"formula": "NbRu", "space_group": "Immm", "share_of_atoms": 0.375, "formation_energy_eV_per_atom": -0.309, "structure_is_by_analogy": true}, {"formula": "NbAu2", "space_group": "P6/mmm", "share_of_atoms": 0.125, "formation_energy_eV_per_atom": -0.168, "structure_is_from": "the Materials Project"}], "energy_above_that_mixture_meV_per_atom": 47}, "notes_on_the_results": {"notes": ["No lower state came from starting with parallel or opposed spins."]}, "run_times": {"relaxation_and_ground_state": ["The learned potential PET-MAD, first guess at the structure, which DFT may not use (12 atoms): 9 s on 4 vCPUs (AMD EPYC).", "r²SCAN single point, 7 runs (12 atoms): from 12 s (192 k-points, light settings) to 35 s (192 k-points, spin-polarised, light settings) on 4 vCPUs (Intel Xeon), summing to 2.8 min.", "r²SCAN single point, 4 runs: from 10 s (12 atoms, 480 k-points) to 31 s (24 atoms, 96 k-points, spin-polarised, light settings) on 16 vCPUs, summing to 74 s.", "r²SCAN relaxation (12 atoms, 192 k-points, 5 steps): 13 s on 16 vCPUs (AMD EPYC).", "r²SCAN single point with band energies (12 atoms, 243 k-points, bands at 193 k-points): 15 s on 16 vCPUs (AMD EPYC).", "r²SCAN single point with density of states (12 atoms, 135 k-points, 1,080-point k-mesh for the density of states): 11 s on 16 vCPUs (AMD EPYC).", "r²SCAN+SOC single point with density of states (12 atoms, 135 k-points, 1,080-point k-mesh for the density of states): 28 s on 16 vCPUs (AMD EPYC).", "Together these used 49 vCPU-minutes."]}}